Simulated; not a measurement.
{"formula": "Sc2MgN", "space_group": "P6_3/mmc", "property": "magnetic ground state among collinear orders", "method": {"name": "r²SCAN", "program": "dft", "known_error": "On metals with no moment on V to Ni or in an f shell in our tests, it told rightly whether a magnet has a net moment or is an antiferromagnet in 4 of 7, gave moments to 7 of 18 that have no magnetic order, and made weak magnets' moments several times too large. Its competing phases and elements may have used one too. Put on one zero, their energies agreed within 0.13 meV per atom in nine of ten, but about one magnetic run in fifty ended in another state."}, "notes": ["The moments are spins alone, and a site's is that within a sphere whose radius is about 0.4 of its atom's shortest bond."], "caution": "Some of these results are doubtful; see the notes after them.", "values": {"magnetic_order": "antiferromagnetic", "kind_of_order_is_decided_in_this_method": true, "net_moment_μB_per_formula_unit": 0.0, "site_moments_μB": {"Sc": [0.18, -0.18]}, "list_of_orders": [{"order": "the ground state's order (spins opposed in 1/7 of the Sc–Sc pairs at 5.49 Å)", "energy_meV_per_magnetic_atom": -4.7}, {"order": "parallel spins on Sc with the smaller Sc opposed (0.2 μB on only half of the Sc)", "energy_meV_per_magnetic_atom": -1.4}, {"order": "parallel spins", "energy_meV_per_magnetic_atom": 0}, {"order": "no moments", "energy_meV_per_magnetic_atom": 15.2}]}, "structure": {"cell": {"a": 3.217, "c": 15.913}, "sites": [["Sc", "4f", "1/3", "2/3", 0.5759], ["Mg", "2c", "1/3", "2/3", 0.25], ["N", "2a", 0, 0, 0]], "relaxed_in": "r²SCAN", "starting_structure": "a calculated one, made by putting other elements into a structure from the Materials Project or the Crystallography Open Database and relaxing it with the learned potential PET-OMat"}, "ground_state": {"method": "r²SCAN", "program": "dft", "energy_above_hull_meV_per_atom": 48}, "notes_on_the_results": {"notes": ["By their coarse meshes of k-points, the list's energies can be several meV off.", "Spins are parallel out to 5.48 Å, and opposed in all of the Sc–Sc pairs at 5.54 Å and in none at 5.57 Å. The spins form (001) layers 2.4 to 5.5 Å apart, two up and two down. The pairs that N bridges at over 140° are Sc–N–Sc at 4.43 Å (180°), all parallel. DFT often gives a metal weak moments that the real one lacks, so this one's may not be real.", "This is the lowest state found from 11 collinear starts. The list's distances and energies, per Sc, are from rougher runs with fewer k-points, on the structure relaxed from parallel spins. With the two compared states relaxed and with the full k-points, this state lies 4.5 meV per Sc below the state that is the list's zero."]}}